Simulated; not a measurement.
{"formula": "SnO2", "space_group": "P4_2/mnm", "property": "the band gap in LAK, TASK, mTASK or HLE17, semilocal stand-ins for a hybrid", "method": {"name": "a meta-GGA made for gaps, starting from the crystal as relaxed in r²SCAN", "program": "VASP 6.6.1", "settings": {"functional": "mTASK"}, "run_in": "mTASK", "in_general": "Each meta-GGA is self-consistent on the ground state's structure and magnetic order, without spin–orbit coupling. In our tests against measured gaps, mean errors for s–p semiconductors and wide-gap insulators were: TASK +0.1 and −0.5 eV, mTASK +0.4 and +0.5, LAK −0.2 and −2.4, HLE17 −0.3 and −1.7, and r²SCAN −0.6 and −2.5. All were low for oxides with empty d shells, and TASK averaged −0.7 in oxides and fluorides. VASP gives the levels, and our own scripts find the band edges. Any check in GPAW calls Libxc through a wrapper of our own for LAK and HLE17, and makes some of its PAW files afresh."}, "values": {"band_gap_in_mTASK_in_eV": 2.77, "excess_of_the_least_direct_gap_over_the_band_gap_in_mTASK_in_eV": 0}, "structure": {"cell": {"a": 4.76, "c": 3.201}, "sites": [["Sn", "2a", 0, 0, 0], ["O", "4f", 0.3059, 0.3059, 0]], "relaxed_in": "r²SCAN", "starting_structure": "a measured one from the Crystallography Open Database"}, "notes_on_the_results": {"notes": ["Band gap in mTASK, by VASP, on the structure that r²SCAN gave: 2.77 eV, direct, at Γ.", "Band gap in r²SCAN itself, by our DFT code in the ground state: 1.77 eV, direct, at Γ."]}, "run_times": {"this_calculation": ["VASP, mTASK ground state and band-edge search (6 atoms, 175 k-points): 37 s on 16 vCPUs (AMD EPYC)."]}}